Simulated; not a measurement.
{"formula": "PdP2", "space_group": "C2/c", "property": "point defect", "of": {"defect": "S on P's site"}, "method": {"name": "HSE06 supercell at one k-point, with the atoms held where r²SCAN left them after a search in PBEsol, and corrected for its size", "program": "VASP 6.6.1, with our DFT code for the band gap and the permittivities, and pydefect 0.10.1 for the correction", "known_error": "Twenty donors' levels were 0.13 eV from measured ones on average, but the eight deeper than 0.1 eV were 0.3 off and the worst 1.2."}, "notes": ["Charges from +1 to −1 were calculated, in a supercell of 54 atoms whose images lie 10.0 Å apart. There, at one mean-value k-point, away from Γ, VASP relaxed eleven defect structures with PBEsol, and then, with r²SCAN, the best at each charge that the defect held. A relaxation stops, often at its first step in the second functional, once it is predicted to gain under 4 meV more in the first or 8 meV in the second, and that gain is counted. One that runs out of steps may have up to 50 meV left. The size correction (after Kumagai and Oba) uses a static permittivity of 18 to 21 by axis.", "Only the nearest neighbours are listed, so longer bonds may be left out.", "A shallow level's depth isn't the hybrid's own, since the model takes its mass and permittivity from the study in r²SCAN."], "caution": "Some of these results are doubtful; see the notes after them.", "structure": {"cell": {"a": 6.894, "b": 5.864, "c": 5.887, "beta": 121.67}, "sites": [["Pd", "4c", 0.25, 0.25, 0], ["P", "8f", 0.1862, 0.1241, 0.334]], "relaxed_in": "r²SCAN", "starting_structure": "a calculated one from the Materials Project"}, "values": {"host_band_gap_eV": 1.0, "stable_charges": [1, 0], "further_charges_may_be_stable": true, "transition_levels": [{"charges": "+1/0", "above_valence_band_eV": 1.0, "below_conduction_band_eV": 0.0, "kind": "shallow donor"}]}, "ground_state": {"method": "r²SCAN", "program": "our DFT code", "energy_above_hull_meV_per_atom": 0, "magnetic_order": "none"}, "notes_on_the_results": {"notes": ["VASP then ran HSE06 on three of the defect's structures and on the perfect cell, with the atoms held. Those are the states that were stable in r²SCAN or might become so, and the hybrid hasn't tested any other charge. The valence-band top is the perfect cell's highest level, moved by r²SCAN's step from its k-point to the true top, and the gap of 1.0 eV is HSE06's by our DFT code.", "As the Fermi level rises through the gap, the defect's charge goes from +1 to 0. (+1/0) is shallow: no deeper state of its electron was found, and a hydrogen-like model with a calculated band mass of 0.2 free-electron masses binds it by under 0.01 eV. No negative state was found to be stable in the gap (though the crossing (+1/−1) lies only 0.23 eV inside the conduction band).", "Counting from the valence-band top, the study from r²SCAN's energies, in the same gap, has (+1/0) shallow, under 0.01 eV from the conduction-band bottom by a hydrogen-like model.", "At a charge of +1, it has 2 P at 2.23 Å and 2 Pd at 2.38 Å, where P had 2 P at 2.22 Å and 2 Pd at 2.35 Å.", "In HSE06 some of the charge is in a band at a charge of 0, so that state is left out.", "This method can miss carriers that trap themselves on low-spin Co in its oxides, so it may miss one on Pd here, and a shallow level may in truth be deep. At a charge of −1 the extra electrons spread widely from each of the search's usual starting structures that settled in PBEsol, whose conduction band lies too low. So four distorted starting structures were relaxed again at a k-point where that band lies 0.32 eV higher. None gave a settled structure with those electrons localised in the gap. A DX centre isn't ruled out.", "These further numbers aren't settled. A state at a charge of 0 isn't counted, since some of the charge is in a band. If it is counted, then by HSE06's own states, at +1, 0 and −1, (+1/0) lies 0.25 eV inside the conduction band. The energy of so spread an electron depends on the cell. At its one k-point, the perfect crystal's lowest empty level lies 0.58 eV above the conduction-band bottom, and the electron gains up to 0.14 eV by exchange with itself.", "The remaining notes are on the crystal's structure and ground state.", "At its size, the gap in r²SCAN is typically 20 to 40% too narrow, by our tests, and can be under half the real one."]}, "run_times": {"this_property": ["Our DFT code, r²SCAN single point (6 atoms, 100 k-points): 6 s on 4 vCPUs (AMD EPYC).", "Our DFT code, HSE06 single point with band energies (6 atoms, 150 k-points, bands at 10 k-points): 81 s on 16 vCPUs (AMD EPYC).", "Our DFT code, r²SCAN single point with band energies (6 atoms, 175 k-points, bands at 4 k-points): 6 s on 4 vCPUs (AMD EPYC).", "Our DFT code, r²SCAN DFPT Γ-point phonons, permittivity and Born charges with their ground state (6 atoms, 216 k-points, 405-point k-mesh for the density and further k-points of its own for the field's response): 43 s on 16 vCPUs (AMD EPYC).", "pydefect, finite-size charge corrections, 12 runs: 2 to 3 s each on 4 vCPUs, summing to 29 s.", "Its runs, timed or not, include those on the perfect crystal, and the semilocal search for the defect's structures."]}}